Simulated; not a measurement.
{"film": "amorphous In–Ga–Zn oxide (In:Ga:Zn = 2:3:1)", "defect": "one or two trapped holes", "series": "Trapped holes in amorphous In–Ga–Zn oxide (In:Ga:Zn = 2:3:1), from site to site", "method": "Plane-wave PAW DFT in our DFT code, at the one k-point (¼, ¼, ¼) and at the film's own fixed lattice. r²SCAN found the structures, with the middle of a smooth cutoff at 330 eV in the searches and then at 540 eV. HSE06, DD-PBE0 and HISS are single points at those structures, at 510 eV. DD-PBE0 has 1/ε∞ = 0.282 of exact exchange, by the film's calculated ε∞, and HISS is a double range-separated hybrid. An even number of electrons was relaxed without spin, and then tested for a lower magnetic state in r²SCAN, but not in the hybrids. \"HSE06, relaxed\" is no single point, but has each structure converged again in HSE06. At each charge DFT relaxed starting structures about the site. Where a first round of those gave a form of the wanted sort, with an even number of electrons, a learned potential proposed more. The lowest form of that sort was taken, which needn't be the lowest in the cell. Where hops were searched, it then settled, step by step, into any lower minimum that it reaches with its charge kept, either over less than 0.2 eV or, if that minimum is no hop away, by a way no higher than its lowest hop. The film wasn't annealed about it. No atom comes or goes, and charge 0 is the perfect film. At +2 two O are bonded, as a peroxide. The first starts lay within about 3.5 Å of the chosen O, and were followed wherever they relaxed to. At +1 one hole is trapped, within 4.2 Å of the chosen O, and may lie on other atoms. A single hole counts as trapped if two atoms have at least 0.45 of its spin in r²SCAN, by Hirshfeld's moments. r²SCAN tends to spread a hole, and to distort the film too little about it. It may find none where a hybrid would, and the hybrids' single points may bind one too weakly. That, or a missed form, would make the correlation energy U too low. So a hole was also relaxed in HSE06 directly, with the metals pushed back from one O near the defect, and the spin set there. It began from r²SCAN's lowest minimum, or from the form with no hole, and r²SCAN's starts may include its result. In \"HSE06, relaxed\", levels and comparisons between sites take the lower of the two forms, unless that hole went over 4.2 Å away. Where it's over 0.1 eV the lower, those comparisons leave out the other methods' values that involve this charge, as a film's means always do. They leave out those values in every method where HSE06's hole didn't stay at the defect, and r²SCAN's lies over 0.2 eV above one that spread or went elsewhere. A formation energy has the Fermi level at the same method's conduction edge and has Kumagai and Oba's correction for a charge's images. A level (q/q′) is the Fermi level at which those charges' lowest forms tie. Unless they say otherwise, levels are counted from the same method's conduction edge in the perfect cell, with its atoms at rest, so a positive one is in the band. The valence edge is that cell's highest filled level, and a level under it means that the holes would rather be in the band. Two charges' forms may lie at different places, and what is calculated from both then includes the energy of that move. The edges are from a 2×2×2 mesh through Γ. Electrons that spread over more than a quarter of the atoms are the band's, and give no value. Atoms' charges and spins, lengths and harmonic wavenumbers are r²SCAN's, the last with all but the defect's own atoms held. A free energy adds the ideal gases, those atoms' modes and an O₂'s spin states, less the chosen O's three modes for each O of the film that those atoms include or replace, and no other change in the film's vibrations or edges. To see whether the glass itself had relaxed, each of r²SCAN's forms was undone and relaxed, which can miss a gain. A form one hop away wasn't, and may include one. It's the end of a hop that was recorded, and others may end lower. In, Ga and Zn count as bonded to O, F or N within 2.65, 2.35 and 2.5 Å, and to Cl within 0.35 more. Two anions are bonded within 2.1 Å, or 2.3 with Cl. A metal's count of O leaves out an added O₂. Its bond to O is broken or made if it passes that length by 0.15 Å on both sides. Coordinates are in Å from the middle of the defect's anions, or from the O that has most of a lone hole, as are a form's distances to the chosen site and to other forms. The film's change leaves out any atom that is added or taken out, with its bonds.", "film's_making": "The film is modelled by 8 cubic, periodic and stoichiometric cells of 174 atoms, with no surface and no hydrogen of their own. A learned potential cooled each from a melt, at 10 K/ps from 1,900 to 700 K, at no pressure. r²SCAN relaxed the cells to zero pressure, though a cube keeps a shear stress of about 1 GPa, and aged them: it put a vacancy (neutral, and +2) or a proton at each O, or a hydride beside each metal atom, relaxed, undid that and relaxed again, and kept any form that was over 0.04 eV lower with no O–O or metal–metal bond. A wider search can still find lower ones. A sputtered or ALD film isn't made so, and its structure may differ.", "known_errors": "At 30 sites of ten such defects in three compositions, r²SCAN's search was repeated with up to twice the starts and other random shakes. Of their 55 forms, 51 kept their energy within 0.05 eV. The other four differed by 0.3 to 0.5 eV (20 to 35% of r²SCAN's mean gap), two each way, so a search can miss a lower form. In cells four times as large, relaxed again in r²SCAN at the lower cutoff and with no new search, 55 formation energies moved by 0.13 eV, and 39 levels by 0.12 (root mean squares; both about 9% of that gap). Those of charged added O, of two holes and of two trapped electrons moved by up to 0.5. One lone hole spread further there. At the same structures, 16 r²SCAN levels differed in VASP by 0.04 eV, and 47 formation energies by 0.08 (root mean squares; 3 and 6% of that gap). From each method's conduction edge, 27 two-electron levels of added O, and of N, F or Cl in an O's place, lay on average 0.60 eV higher in r²SCAN than in the RPA with G₀W₀'s edge, and 0.42 higher in HSE06 (20 and 14% of G₀W₀'s gap). DD-PBE0's and HISS's differed from the RPA's by 2 and 4% of it (root mean squares).", "lab_check": "No energy or level of this defect in an amorphous film was compared with a measurement, so those and their trends with composition are unchecked. We found no sound measured energy of a peroxide of In, Ga or Zn. In crystals, the enthalpies of making Li₂O₂, SrO₂ and BaO₂ from their metals' oxides and O₂ were compared with measured ones, at 298 K and with r²SCAN's harmonic modes. HSE06's were too high by 0.29 eV for each added O (a root mean square; 49% of their size), which misses our bar of 0.2 eV, DD-PBE0's by 49%, HISS's by 41% and r²SCAN's by 27%. HSE06's changes between metals were off by 17% of the measured changes, within our bar of 50%. In crystalline β-Ga₂O₃ a spin resonance is put down to a hole that traps itself on one O, though that is disputed. r²SCAN's search found none there, which is a miss. HSE06's direct relaxation was added after that, and so doesn't count, but traps one, with its level 0.14 eV (3% of the gap) over the valence edge. HSE06's gap of amorphous InGaZnO₄ is 21% under measured ones, and DD-PBE0's and HISS's are 8 to 9% over.", "cell": {"atoms": "In24 Ga36 Zn12 O102", "side_Å": 13.13, "film's_density_g/cm³": 5.81}, "site": "cell 6, site 135, an O that was chosen for having the largest share of its cell's highest filled level in r²SCAN, though its defect then led to a lower form of the cell", "that_O_in_the_perfect_film": {"its_metals_(and_how_many_O_each_has)": "Ga at 1.90 Å (5 O), Zn at 1.96 Å (4 O), In at 2.09 Å (4 O)", "Bader_charge_e": -1.27, "electron's_potential_energy_over_the_mean_at_O_eV": 0.4, "atoms_within_3.5_Å_of_it_xyz": "O 0.00 0.00 0.00; Ga 0.92 0.98 -1.34; Zn -0.43 -1.85 -0.49; In -0.92 1.62 0.93; O 0.32 2.58 -0.36; O -0.82 -1.36 -2.35; O 2.16 -0.41 -2.03; O 1.32 -2.72 -0.34; O -2.88 1.45 0.30; O 0.19 1.76 -2.93; O 2.47 0.19 2.43"}, "cell's_gap_eV": {"r²SCAN": 1.68, "HSE06": 2.83, "DD-PBE0": 3.85, "HISS": 3.76, "HSE06, relaxed": 2.89}, "calculated_static_permittivity_in_the_correction": 12.9, "charges": [{"charge": "+2", "starting_structures": "46, of which 1 shared their charge with a band, or had no bond to hold it", "it_is": "a peroxide ion", "bonds": ["O–O at 1.491 Å"], "its_anions": [{"atom": "O", "its_metals_(and_how_many_O_each_has)": "Zn at 1.89 Å (3 O), Ga at 1.94 Å (5 O)", "Bader_charge_e": -0.73}, {"atom": "O", "its_metals_(and_how_many_O_each_has)": "In at 2.07 Å (4 O)", "Bader_charge_e": -0.59}], "from_the_chosen_site_Å": 3.45, "film's_change": {"furthest_move": "O by 3.25 Å", "move_over_0.5_Å": "5 O, 1 Zn, 2 Ga and 1 In", "bonds_broken": "4 Ga–O and 2 Zn–O", "bonds_made": "3 In–O, 3 Ga–O and 1 Zn–O"}, "atoms_within_3.5_Å_xyz": "O -0.17 -0.51 -0.52; O 0.17 0.51 0.52; Zn -0.93 -1.82 0.61; In 2.23 0.41 0.45; Ga -1.13 0.21 -2.04; O 0.38 1.44 -2.34; O 2.85 -1.33 -0.30; O -2.84 -0.25 -1.44; O -0.19 -1.04 -3.22; O -2.74 -1.60 1.19", "its_own_atoms'_wavenumbers_cm⁻¹": [874, 572, 482, 349, 193, 133], "formation_energy_eV": {"r²SCAN": 2.71, "HSE06": 3.14, "DD-PBE0": 4.05, "HISS": 4.15, "HSE06, relaxed": 3.18}, "of_which_the_images'_correction_in_r²SCAN_eV": 0.17}, {"charge": "+1", "starting_structures": "12, of which 9 spread the hole over many atoms", "atoms_with_at_least_0.1_of_the_hole's_spin": [{"atom": "O", "its_metals_(and_how_many_O_each_has)": "Ga at 1.94 Å (5 O), In at 2.06 Å (4 O)", "Bader_charge_e": -0.84, "spin": 0.7}, {"atom": "O", "its_metals_(and_how_many_O_each_has)": "Ga at 1.85 Å (5 O), Ga at 1.92 Å (5 O), Ga at 1.94 Å (5 O)", "Bader_charge_e": -1.22, "spin": 0.21, "from_the_first_Å": 2.34}], "from_the_chosen_site_Å": 3.19, "film's_change": {"furthest_move": "Ga by 0.91 Å", "move_over_0.5_Å": "1 Ga and 1 O", "bonds_broken": "3 Ga–O and 1 Zn–O", "bonds_made": "1 In–O, 2 Ga–O and 1 Zn–O"}, "atoms_within_3.5_Å_xyz": "O 0.00 0.00 0.00; Ga 1.71 0.90 0.21; In -0.88 -1.48 1.13; O 0.65 1.64 1.54; O 1.59 1.58 -1.54; O 0.07 -1.29 -2.39; O -2.47 0.17 -1.58; O 2.81 -0.20 1.25; O 0.03 -0.82 2.98; O -1.07 2.92 -0.27; O 0.01 -3.11 0.23; O 2.63 -1.22 -1.30; Ga -2.04 1.97 -1.55; Ga 0.54 -2.87 -1.54; O -2.85 -1.73 0.57; Ga -1.65 -0.94 -2.84; Ga -0.74 2.98 1.54; In 1.90 0.04 -2.94", "formation_energy_eV": {"r²SCAN": 1.71, "HSE06": 2.08, "DD-PBE0": 2.52, "HISS": 2.54}, "of_which_the_images'_correction_in_r²SCAN_eV": 0.08, "the_hole_as_it_relaxed_in_HSE06_directly,_with_that_method's_lengths_and_spins": {"atoms_with_at_least_0.1_of_the_hole's_spin": [{"atom": "O", "its_metals_(and_how_many_O_each_has)": "Ga at 1.96 Å (5 O), In at 2.05 Å (4 O)", "spin": 0.76}, {"atom": "O", "its_metals_(and_how_many_O_each_has)": "Ga at 1.84 Å (5 O), Ga at 1.92 Å (5 O), Ga at 1.94 Å (5 O)", "spin": 0.17, "from_the_first_Å": 2.33}], "from_the_chosen_site_Å": 3.23, "from_the_other_charges'_forms_Å": {"+2": 3.2}, "film's_change": {"furthest_move": "Ga by 0.93 Å", "move_over_0.5_Å": "1 Ga, 1 O and 2 Zn", "bonds_broken": "3 Ga–O and 2 Zn–O", "bonds_made": "1 In–O, 2 Ga–O and 1 Zn–O"}, "formation_energy_eV": {"HSE06, relaxed": 2.09}}}], "between_the_charges'_forms_in_r²SCAN_Å": {"+2 and +1": 3.2}, "levels_from_the_conduction_edge_eV": {"(+2/0)": {"r²SCAN": -1.36, "HSE06": -1.57, "DD-PBE0": -2.02, "HISS": -2.07, "HSE06, relaxed": -1.59}, "(+2/+1)": {"r²SCAN": -1.0, "HSE06": -1.06, "DD-PBE0": -1.53, "HISS": -1.61, "HSE06, relaxed": -1.09}, "(+1/0)": {"r²SCAN": -1.71, "HSE06": -2.08, "DD-PBE0": -2.52, "HISS": -2.54, "HSE06, relaxed": -2.09}}, "those_levels_over_the_valence_edge_eV": {"(+2/0)": {"r²SCAN": 0.33, "HSE06": 1.26, "DD-PBE0": 1.82, "HISS": 1.68, "HSE06, relaxed": 1.3}, "(+2/+1)": {"r²SCAN": 0.68, "HSE06": 1.78, "DD-PBE0": 2.32, "HISS": 2.14, "HSE06, relaxed": 1.8}, "(+1/0)": {"r²SCAN": -0.03, "HSE06": 0.75, "DD-PBE0": 1.33, "HISS": 1.22, "HSE06, relaxed": 0.8}}, "correlation_energy_U,_the_second_electron's_level_less_the_first's_eV": {"r²SCAN": -0.71, "HSE06": -1.03, "DD-PBE0": -0.99, "HISS": -0.92, "HSE06, relaxed": -1.01}, "notes": ["Adding this defect and undoing it lowered the cell by 0.48 eV in r²SCAN, so the search began again from the lower cell, in which the chosen O may have moved, and all values are counted from that.", "At charge +2, a lower form was kept from the search before that. Its film's change may include the difference between the two cells.", "At charge +1, relaxing in HSE06 led to another structure, with a move of 0.6 Å, so that has no value.", "In r²SCAN the level (+1/0) is under the valence edge, so that charge's holes would rather be in the band."], "note_on_the_runs": "A run of rough relaxations has up to four, with the time of all and the steps of the longest.", "run_times": ["rough r²SCAN relaxations of a search, in our DFT code, 62 runs (174 atoms): 66 to 2,926 s each on 4 vCPUs (AMD EPYC, Intel Xeon).", "relaxations with a learned potential, and not DFT, 2 runs (174 atoms): 6 to 7 s each on one shared H100.", "r²SCAN relaxation and single point, in our DFT code, 5 runs (174 atoms): 164 to 418 s each on 8 vCPUs (AMD EPYC, Intel Xeon).", "single points in HSE06, DD-PBE0, HISS, with the search for lower states, in our DFT code, 3 runs (174 atoms): 43 to 128 s each on one H100.", "HSE06 relaxation and single point, in our DFT code, 4 runs (174 atoms): 23 to 62 s each on one H100.", "r²SCAN force constants by finite differences, in our DFT code, 2 runs (174 atoms): 450 to 801 s each on 8 vCPUs (Intel Xeon).", "single points in r²SCAN, HSE06, DD-PBE0, HISS, with the search for lower states, in our DFT code (174 atoms): 140 s on one H100.", "single points in HSE06, with the search for lower states, in our DFT code (174 atoms): 42 s on one H100."]}